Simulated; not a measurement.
{"formula": "CuCoAlO4", "space_group": "P4_122", "property": "band gap", "method": {"name": "HSE06, without phonons or spin–orbit coupling", "program": "dft", "known_error": "In our tests on 44 magnetic insulators of 3d metals, HSE06 missed the measured gap, mostly an edge of absorption, by 0.7 eV on average, and was usually too wide."}, "notes": ["Whether the gap is direct is judged in the zone of the magnetic cell, which is twice as large as the crystal's primitive cell and folds its bands.", "The remaining notes are on the crystal's structure and ground state.", "r²SCAN binds monovalent Cu in oxides too weakly against divalent Cu and the metal, by about 0.1 eV for each Cu atom in our test against measurement. So it makes Cu₂O unstable against CuO and Cu, though the real one is stable.", "r²SCAN+U can choose the wrong magnetic order, or give one to a crystal that really has none."], "caution": "The crystal's structure or ground state is in some doubt; see the notes after the results.", "structure": {"cell": {"a": 5.793, "c": 8.165}, "sites": [["Cu", "4a", 0, 0.2549, 0], ["Co", "4c", 0.2485, 0.2485, 0.375], ["Al", "4b", 0.5, 0.2547, 0], ["O", "8d", 0.0305, 0.2602, 0.7571], ["O", "8d", 0.2606, 0.4799, 0.983]], "relaxed_in": "r²SCAN+U (U = 2.3 eV on Co)", "starting_structure": "a calculated one from the Open Quantum Materials Database"}, "values": {"band_gap_eV": 1.77, "gap_type": "direct", "least_direct_gap_eV": 1.77, "sizes_of_the_largest_moments_within_atomic_spheres_μB": {"Co": 2.46, "Cu": 1.06, "O": 0.24}}, "ground_state": {"method": "r²SCAN+U", "program": "dft", "energy_above_hull_meV_per_atom": 18, "band_gap_eV": 0.77, "magnetic_order": "antiferromagnetic", "kind_of_order_is_decided_in_this_method": false}, "notes_on_the_results": {"notes": ["The remaining notes are on the crystal's structure and ground state.", "One compound that might be among its lowest competing phases, Cu₅Co₁₉O₃₂ (structure by analogy, space group R3m, with 56 atoms in its primitive cell), went uncalculated, so the energy above the hull may be too low.", "The magnetic order is undecided, since the lowest states are too close to rank with confidence.", "The gap depends on the order: in r²SCAN+U and on the same k-points, another state, with a net moment of 1.0 μB per formula unit, has a gap that is 0.24 eV narrower."]}, "run_times": {"this_property": ["HSE06 single point with band energies (56 atoms, 18 k-points, bands at 10 k-points, spin-polarised): 3.5 min on 32 vCPUs (AMD EPYC)."]}}